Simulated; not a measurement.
{"formula": "YAg2Al2", "space_group": "I4/mmm", "property": "electric field gradients and quadrupole couplings", "method": {"name": "r²SCAN", "program": "dft", "known_error": "In our tests on 74 crystals, 83 quadrupole couplings of various elements lay typically 10% from the measured ones, and within 25% four times in five, though small ones can be far off."}, "notes": ["The gradients are for atoms at rest. Vzz is the tensor's principal value of largest size. A coupling is the size of eQVzz/h, for the isotope's tabulated quadrupole moment Q (Stone, IAEA, INDC(NDS)-0833, 2021)."], "caution": "Some of these results are doubtful; see the notes after them.", "values": {"sites": {"Y": {"Vzz_1e21_V_per_m2": 2.67, "asymmetry": 0.0}, "Ag": {"Vzz_1e21_V_per_m2": -1.12, "asymmetry": 0.0}, "Al": {"Vzz_1e21_V_per_m2": 0.26, "asymmetry": 0.0, "Vzz_axis": "along c (towards a neighbouring Al)", "isotope": "27Al", "quadrupole_coupling_size_MHz": 0.927, "highest_NQR_line_MHz": 0.278}}}, "structure": {"cell": {"a": 4.332, "c": 10.629}, "sites": [["Y", "2a", 0, 0, 0], ["Ag", "4d", 0, 0.5, 0.25], ["Al", "4e", 0, 0, 0.3821]], "relaxed_in": "r²SCAN", "starting_structure": "a calculated one from the Open Quantum Materials Database"}, "ground_state": {"method": "r²SCAN", "program": "dft", "energy_above_hull_meV_per_atom": 71, "magnetic_order": "none"}, "notes_on_the_results": {"notes": ["At Al, a coarser mesh of k-points changes the gradient by 21%.", "By Löwdin's projections, Al's p orbital along the axis of Vzz holds 0.84 electrons, and the two across it 0.93 each on average. These counts move charge from anions to cations, so they compare only between sites with like neighbours, and to about 0.03 electron. In our tests an imbalance of under 0.2 electron followed the gradient poorly.", "At Y and Ag, a coarser mesh of k-points may change the gradient by up to a quarter, or by 0.04 × 10²¹ V/m² where it is small."]}, "run_times": {"this_property": ["r²SCAN single point with electric field gradients, 2 runs (5 atoms): 12 s (1,944 k-points) and 18 s (4,000 k-points) on 4 vCPUs.", "r²SCAN single point (5 atoms, 864 k-points): 9 s on 4 vCPUs (AMD EPYC).", "Together these used 2.6 vCPU-minutes."]}}